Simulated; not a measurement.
{"formula": "Cs3Ac2ScS6", "space_group": "C2/m", "property": "relaxed structure and formation energy", "method": {"name": "r²SCAN+rVV10", "program": "dft", "known_error": "On compounds with a large volume per atom in our tests, it missed measured formation enthalpies by 0.06 eV per atom and volumes by 1.7% on average."}, "notes": ["A learned potential took the relaxation's first steps, and DFT finished it. No distortion of lower symmetry was looked for, except any that an order of spins or orbitals brings, so the crystal may be unstable against one.", "The values with spin–orbit coupling rest on a further run, with no atom moved. All the others leave it out.", "The hull is built from a list of measured and predicted phases of these elements, in the same method. Most of those were relaxed by a learned potential and then loosely by DFT, which in a few left the potential's cell as it was.", "In our tests the cohesive energies of 22 transition metals missed by 0.4 eV per atom on average, and a compound carries its elements' errors in proportion.", "A label such as Cs1 counts that element's sites, in the structure's order.", "The formation energy is relative to bcc Cs, hcp Sc (ferromagnetic in r²SCAN+rVV10, unlike the real metal; the moments lower that metal by about 40 meV per Sc atom), fcc Ac and orthorhombic S₈.", "Our list of phases has no other structure of this formula, so none was compared.", "Actinium has no stable isotope, so this crystal is radioactive.", "The gap in r²SCAN+rVV10 is typically 20 to 30% too narrow, by our tests."], "structure": {"cell": {"a": 7.375, "b": 12.761, "c": 8.394, "beta": 107.05}, "sites": [["Cs", "2a", 0, 0, 0], ["Cs", "4g", 0, 0.3293, 0], ["Sc", "2d", 0, 0.5, 0.5], ["Ac", "4h", 0, 0.1663, 0.5], ["S", "4i", 0.2614, 0, 0.6886], ["S", "8j", 0.2128, 0.3492, 0.686]], "relaxed_in": "r²SCAN+rVV10", "before_relaxation": {"source": "a calculated one from the Alexandria database", "space_group": "C2/m", "cell": {"a": 7.445, "b": 12.891, "c": 8.454, "beta": 107.07}, "sites": [["Cs", "2a", 0, 0, 0], ["Cs", "4g", 0, 0.3318, 0], ["Sc", "2d", 0, 0.5, 0.5], ["Ac", "4h", 0, 0.1665, 0.5], ["S", "4i", 0.259, 0, 0.6854], ["S", "8j", 0.2128, 0.3487, 0.684]]}}, "values": {"formation_energy_eV_per_atom": -2.093, "energy_above_hull_meV_per_atom": 40, "cohesive_energy_eV_per_atom": 4.82, "band_gap_eV": 2.61, "gap_is_direct": false, "least_direct_gap_eV": 2.7, "density_g_per_cm3": 4.79, "volume_Å3_per_atom": 31.47, "magnetic_order": "none", "formation_energy_with_spin_orbit_eV_per_atom": -2.092, "band_gap_with_spin_orbit_eV": 2.55, "least_direct_gap_with_spin_orbit_eV": 2.61, "dimensions_of_bonding": 3, "is_polar": false, "nearest_neighbours_Å": {"Sc–S": 2.68, "Ac–S": 2.98, "Cs–S": 3.44}, "neighbours": {"Cs1": "6 S (4 at 3.44 and 2 at 3.67 Å)", "Cs2": "6 S (2 at 3.45, 2 at 3.46 and 2 at 3.65 Å)", "Sc": "6 S (4 at 2.68 and 2 at 2.69 Å) [ScS₆ octahedron]", "Ac": "6 S (2 at 2.98 and 4 at 2.99 Å) [AcS₆ octahedron, angles 77 to 97°]", "S1": "1 Sc at 2.69 Å, 2 Ac at 2.99 Å and 3 Cs (2 at 3.46 and 1 at 3.67 Å)", "S2": "1 Sc at 2.68 Å, 2 Ac at 2.98 and 2.99 Å and 3 Cs (1 at 3.44, 1 at 3.45 and 1 at 3.65 Å)"}, "lowest_mixture_of_other_formulas": [{"formula": "CsAcS2", "space_group": "P6_3/mmc", "share_of_atoms": 0.667, "formation_energy_eV_per_atom": -2.192, "structure_is_by_analogy": true}, {"formula": "CsScS2", "space_group": "P6_3/mmc", "share_of_atoms": 0.333, "formation_energy_eV_per_atom": -2.014, "structure_is_by_analogy": true}], "energy_above_that_mixture_meV_per_atom": 40}, "notes_on_the_results": {"notes": ["Through its 6 S, Sc shares edges with 6 Ac. Through its 6 S, Ac shares edges with 3 Sc and 3 Ac. That count leaves out Cs.", "No moments survive from a start with parallel spins.", "The band gap is indirect, from Γ to the zone-boundary point k = (0, 1, 0). The least direct gap lies at the zone-boundary point k = (0, 1, 0). Here k is in the reciprocal axes of the conventional cell."]}, "run_times": {"relaxation_and_ground_state": ["The learned potential PET-MAD, first guess at the structure, which DFT may not use (12 atoms): 14 s on 4 vCPUs (AMD EPYC).", "r²SCAN+rVV10 single point, 2 runs (12 atoms, 3×3×3 k-mesh): 32 s and 1.9 min (spin-polarised) on 4 vCPUs (Intel Xeon).", "r²SCAN+rVV10 single point (12 atoms, 100 k-points): 7 s on 16 vCPUs (AMD EPYC).", "r²SCAN+rVV10 relaxation (12 atoms, 3×3×3 k-mesh, 5 steps): 48 s on 16 vCPUs (Intel Xeon).", "r²SCAN+rVV10 single point with band energies, 3 runs (12 atoms, 3×3×3 k-mesh): from 17 s (bands at 52 k-points) to 28 s (bands at 77 k-points) on 16 vCPUs (Intel Xeon), summing to 63 s.", "r²SCAN+rVV10+SOC single point with band energies (12 atoms, 3×3×3 k-mesh, bands at 11 k-points): 1.7 min on 16 vCPUs (Intel Xeon).", "Together these used 69 vCPU-minutes."]}}